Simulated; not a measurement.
{"formula": "CaIn4Sn", "space_group": "Cmcm", "property": "electric field gradients and quadrupole couplings", "method": {"name": "r²SCAN", "program": "dft", "known_error": "In our tests on 74 crystals, 83 quadrupole couplings of various elements lay typically 10% from the measured ones, and within 25% four times in five, though small ones can be far off."}, "notes": ["The gradients are for atoms at rest. Vzz is the tensor's principal value of largest size. A coupling is the size of eQVzz/h, for the isotope's tabulated quadrupole moment Q (Stone, IAEA, INDC(NDS)-0833, 2021). A site's number counts its element's sites in the structure's order.", "Spin–orbit coupling is left out, which can move the gradients at and beside In and Sn. In our tests it moved some heavy elements' by next to nothing, and Bi's in Bi₂Se₃ by over half.", "The remaining notes are on the crystal's structure and ground state.", "r²SCAN puts grey tin, the reference for Sn, about 0.1 eV per atom too far below white tin, the metal (against the real difference in Mehl et al., arXiv:2010.07168). So a metal's formation energy can be about 0.1 eV too high for each Sn atom, as our fit to measured intermetallics also finds, with a wide scatter. That changes its energy above the hull only where elemental Sn is a competing phase."], "caution": "Some of these results are doubtful; see the notes after them.", "structure": {"cell": {"a": 6.44, "b": 18.159, "c": 5.405}, "sites": [["Ca", "4c", 0, 0.1227, 0.25], ["In", "8g", 0.2474, 0.4548, 0.25], ["In", "8g", 0.2528, 0.2866, 0.25], ["Sn", "4c", 0, 0.6094, 0.25]], "relaxed_in": "r²SCAN", "starting_structure": "a calculated one from the Alexandria database"}, "values": {"sites": {"Ca": {"Vzz_1e21_V_per_m2": -1.28, "asymmetry": 0.65, "isotope": "43Ca", "quadrupole_coupling_size_MHz": 1.26, "highest_NQR_line_MHz": 0.259}, "In1": {"Vzz_1e21_V_per_m2": -2.44, "asymmetry": 0.24, "Vzz_axis": "towards a neighbouring In", "isotope": "115In", "quadrupole_coupling_size_MHz": 45.6, "highest_NQR_line_MHz": 7.56}, "In2": {"Vzz_1e21_V_per_m2": 8.22, "asymmetry": 0.32, "Vzz_axis": "at 74° to its shortest bond (to In)", "isotope": "115In", "quadrupole_coupling_size_MHz": 153, "highest_NQR_line_MHz": 25.4}, "Sn": {"Vzz_1e21_V_per_m2": -13.0, "asymmetry": 0.33}}}, "ground_state": {"method": "r²SCAN", "program": "dft", "energy_above_hull_meV_per_atom": 58, "magnetic_order": "none"}, "notes_on_the_results": {"notes": ["At In1, a coarser mesh of k-points changes the gradient by 14%.", "By Löwdin's projections, In1's p orbital along the axis of Vzz holds 0.68 electrons, and the two across it 0.65 each on average; In2's p orbital along the axis of Vzz holds 0.56 electrons, and the two across it 0.69 each on average. These counts move charge from anions to cations, so they compare only between sites with like neighbours, and to about 0.03 electron. In our tests an imbalance of under 0.2 electron followed the gradient poorly.", "At Ca and Sn, a coarser mesh of k-points may change the gradient by up to a quarter, or by 0.04 × 10²¹ V/m² where it is small."]}, "run_times": {"this_property": ["r²SCAN single point with electric field gradients, 2 runs (12 atoms): 11 s (280 k-points) and 16 s (600 k-points) on 16 vCPUs (AMD EPYC).", "r²SCAN single point (12 atoms, 280 k-points): 15 s on 16 vCPUs (AMD EPYC).", "Together these used 11 vCPU-minutes."]}}